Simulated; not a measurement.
{"material": "amorphous Hf₀.₉Sr₀.₁O₁.₆₃N₀.₁₈ on 4H-SiC", "family": "amorphous insulators on GaN and silicon carbide", "design": {"channel": "4H-SiC", "host": "Hf", "guest": "Sr", "share": 0.1, "nitrogen": 0.1}, "what": "one cell of amorphous Hf₀.₉Sr₀.₁O₁.₆₃N₀.₁₈", "formula": "Hf32Sr4N6O59", "method": "Quenched from the melt with the learned potential PET-MAD, which also gave the vibrations, and relaxed with its cell in r²SCAN (our DFT code). The gap with vibrations is from one snapshot, so its difference from the gap at rest is noisy. A gap is at Γ. It passes over one filled level for every 20 anions, and up to as many empty ones that are spread over fewer than ten atoms. The optical permittivity is from r²SCAN in VASP.", "check_against_measurements": {"summary": "Barriers for holes were compared with 18 photoemission values from three groups, mostly of simple oxides on GaN. A change of insulator within one group's values was 0.63 eV off, against 1.03 eV for predicting no change, but among the metal oxides alone it was hardly better than predicting no change. Barriers for electrons failed the same check (1.6 eV off, no better than no change), and oxynitrides, the interface's own dipole and the other properties are unchecked.", "properties": {"barrier for holes": {"bar": "missed, with an error in a change of 0.63 eV, where 0.5 was allowed and predicting no change gives 1.03", "least_change_taken_as_resolved": "0.65 eV"}}, "failed": {"barrier for electrons": "an error in a change of 1.63 eV, against a bar of 0.50 and 1.60 for predicting no change"}}, "known_limit": "Against 12 measured cases on GaN and SiC, ten of this method's conduction edges were within about 0.8 eV, as often high as low. MgO's was about 3 eV too low, and that of an oxide of Al and Ti 1.5 eV too high. So a change in the barrier for electrons between insulators was no better than predicting none.", "caveats": ["By our own rule, a cell is partly crystallised if its cations' strongest Bragg peak is over half a perfect crystal's. Glassy ones have 0.15 to 0.4 of it, and some lie between.", "The hybrid's gaps of these glasses can miss those of real films by about 2 eV either way. Silica's is 9.9 eV against a measured 8.9 (Afanas'ev and Stesmans, 2000), and MgO's barriers on GaN are 2.3 eV for holes and 0.1 for electrons, against a measured 1.2 and 2.8 (Supardan and colleagues, 2019)."], "quench_ps": 14.1, "partly_crystallised": false, "density_g_cm3": 8.211, "optical_permittivity_zz": 4.045, "gap_ev": {"r2scan": 4.127, "hse06": 5.031, "dielectric_dependent_pbe0": 5.75, "dielectric_dependent_pbe0_with_vibrations": 5.486}, "cations": {"Hf": {"anions_around": 6.094, "median_bond_angstrom": 2.104}, "Sr": {"anions_around": 6.75, "median_bond_angstrom": 2.644}}, "largest_force_left_ev_angstrom": 0.057, "structure_from_learned_potential": {"lattice_angstrom": [[11.286, 0.0, 0.0], [0.0, 11.286, 0.0], [0.0, 0.0, 11.286]], "sites_fractional": [["O", 0.4519, 0.0035, 0.527], ["Hf", 0.5766, 0.0293, 0.1196], ["Hf", 0.4242, 0.1029, 0.3593], ["O", 0.7676, 0.2901, 0.4197], ["Hf", 0.1376, 0.0624, 0.4169], ["O", 0.5301, 0.8008, 0.6883], ["O", 0.3742, 0.0386, 0.754], ["Hf", 0.4023, 0.2831, 0.0753], ["O", 0.3835, 0.6546, 0.1047], ["O", 0.4737, 0.1821, 0.2102], ["Hf", 0.6023, 0.3706, 0.4281], ["O", 0.0163, 0.0345, 0.721], ["O", 0.6363, 0.4388, 0.5836], ["O", 0.8381, 0.515, 0.8646], ["Sr", 0.4839, 0.5995, 0.57], ["Hf", 0.2146, 0.384, 0.6866], ["O", 0.9729, 0.9455, 0.0424], ["O", 0.5046, 0.2647, 0.7793], ["Hf", 0.1815, 0.1119, 0.7338], ["O", 0.8239, 0.3966, 0.0774], ["N", 0.3042, 0.3713, 0.9267], ["Hf", 0.0416, 0.8753, 0.6247], ["N", 0.8093, 0.0858, 0.8792], ["O", 0.1988, 0.0849, 0.9079], ["N", 0.2144, 0.9091, 0.0674], ["O", 0.1126, 0.2743, 0.7867], ["O", 0.0119, 0.1468, 0.4998], ["O", 0.6075, 0.9758, 0.9348], ["O", 0.2944, 0.2215, 0.6408], ["O", 0.8452, 0.1903, 0.1836], ["Hf", 0.0508, 0.7854, 0.086], ["Hf", 0.6158, 0.1466, 0.8736], ["Hf", 0.797, 0.9213, 0.9666], ["O", 0.8378, 0.2577, 0.6601], ["O", 0.6413, 0.6153, 0.0893], ["O", 0.6403, 0.0943, 0.6957], ["O", 0.1307, 0.5785, 0.4194], ["Hf", 0.0412, 0.5564, 0.5725], ["O", 0.0243, 0.7733, 0.7814], ["Hf", 0.7093, 0.7987, 0.6487], ["O", 0.5667, 0.9912, 0.3017], ["O", 0.9698, 0.3759, 0.3421], ["O", 0.2669, 0.1789, 0.3813], ["O", 0.4487, 0.904, 0.0733], ["Hf", 0.0704, 0.7352, 0.3668], ["Hf", 0.4539, 0.4319, 0.837], ["N", 0.7504, 0.8118, 0.8319], ["Sr", 0.7407, 0.7435, 0.2375], ["Hf", 0.7599, 0.4382, 0.7169], ["Hf", 0.1409, 0.304, 0.9709], ["O", 0.664, 0.4372, 0.2658], ["Hf", 0.3609, 0.8782, 0.6464], ["Hf", 0.3408, 0.9785, 0.9402], ["O", 0.2019, 0.9939, 0.5953], ["Hf", 0.6911, 0.4771, 0.9863], ["O", 0.341, 0.9405, 0.316], ["O", 0.5046, 0.2273, 0.4741], ["Hf", 0.5112, 0.8495, 0.4048], ["Sr", 0.1842, 0.3861, 0.3166], ["O", 0.0798, 0.8936, 0.4416], ["N", 0.5249, 0.4121, 0.0259], ["O", 0.1188, 0.446, 0.0669], ["O", 0.6583, 0.7812, 0.4701], ["Hf", 0.468, 0.1546, 0.6405], ["Hf", 0.9321, 0.3028, 0.5069], ["O", 0.3855, 0.7753, 0.5018], ["O", 0.2253, 0.2147, 0.1033], ["Hf", 0.832, 0.2241, 0.009], ["O", 0.8931, 0.4624, 0.5912], ["Hf", 0.1981, 0.6911, 0.805], ["Hf", 0.8763, 0.6867, 0.8361], ["O", 0.9806, 0.7197, 0.5342], ["Hf", 0.107, 0.0593, 0.0872], ["Hf", 0.2701, 0.5363, 0.028], ["Hf", 0.3325, 0.8183, 0.1834], ["O", 0.7249, 0.3147, 0.8716], ["O", 0.0796, 0.0574, 0.2556], ["O", 0.0059, 0.1925, 0.0048], ["O", 0.5017, 0.7306, 0.2741], ["Hf", 0.503, 0.5423, 0.2], ["O", 0.61, 0.5242, 0.8206], ["O", 0.479, 0.4921, 0.3774], ["Hf", 0.8242, 0.343, 0.2522], ["O", 0.35, 0.5953, 0.8699], ["N", 0.1321, 0.5437, 0.7246], ["O", 0.6616, 0.172, 0.0505], ["O", 0.1466, 0.6716, 0.9794], ["Hf", 0.8357, 0.0844, 0.7048], ["O", 0.3466, 0.4375, 0.1749], ["O", 0.1089, 0.3775, 0.5432], ["O", 0.205, 0.7796, 0.6485], ["O", 0.7167, 0.9169, 0.1247], ["O", 0.8934, 0.7384, 0.0065], ["O", 0.3304, 0.8325, 0.8335], ["O", 0.7756, 0.639, 0.6769], ["Sr", 0.5334, 0.7466, 0.9113], ["O", 0.9533, 0.7443, 0.2395], ["O", 0.8461, 0.9194, 0.6206], ["O", 0.3779, 0.4515, 0.6754], ["O", 0.4462, 0.1286, 0.981], ["O", 0.179, 0.7343, 0.2242]]}, "structure_after_r2scan": {"lattice_angstrom": [[11.108, 0.452, -0.081], [0.452, 11.408, -0.126], [-0.081, -0.126, 11.335]], "sites_fractional": [["O", 0.4578, 0.0043, 0.5257], ["Hf", 0.5766, 0.0246, 0.1187], ["Hf", 0.4323, 0.1062, 0.3594], ["O", 0.7674, 0.2799, 0.4178], ["Hf", 0.1575, 0.0541, 0.4088], ["O", 0.5425, 0.7941, 0.6845], ["O", 0.3865, 0.0391, 0.7571], ["Hf", 0.4037, 0.2863, 0.0761], ["O", 0.3823, 0.6557, 0.1074], ["O", 0.4778, 0.1832, 0.2126], ["Hf", 0.5968, 0.3654, 0.431], ["O", 0.0151, 0.0422, 0.7184], ["O", 0.6294, 0.433, 0.5868], ["O", 0.8326, 0.5115, 0.8567], ["Sr", 0.4679, 0.5969, 0.5787], ["Hf", 0.1963, 0.3943, 0.6933], ["O", 0.9725, 0.9563, 0.0425], ["O", 0.497, 0.26, 0.7811], ["Hf", 0.1731, 0.1209, 0.7341], ["O", 0.8162, 0.3823, 0.0788], ["N", 0.296, 0.3762, 0.929], ["Hf", 0.053, 0.8811, 0.6238], ["N", 0.8027, 0.0727, 0.877], ["O", 0.1969, 0.0864, 0.9049], ["N", 0.2193, 0.9149, 0.0667], ["O", 0.1017, 0.287, 0.7918], ["O", 0.0385, 0.1499, 0.506], ["O", 0.6042, 0.9638, 0.9286], ["O", 0.2836, 0.2263, 0.6465], ["O", 0.8444, 0.1744, 0.1782], ["Hf", 0.0551, 0.799, 0.0916], ["Hf", 0.6052, 0.1296, 0.8721], ["Hf", 0.8009, 0.9082, 0.9594], ["O", 0.8363, 0.2506, 0.6553], ["O", 0.643, 0.6073, 0.0943], ["O", 0.6382, 0.0901, 0.6928], ["O", 0.0962, 0.5723, 0.4138], ["Hf", 0.0017, 0.5679, 0.5736], ["O", 0.0308, 0.7947, 0.7858], ["Hf", 0.7285, 0.7987, 0.6473], ["O", 0.5675, 0.9791, 0.297], ["O", 0.9667, 0.3582, 0.3385], ["O", 0.2704, 0.1826, 0.3836], ["O", 0.4552, 0.901, 0.0764], ["Hf", 0.0734, 0.7383, 0.3669], ["Hf", 0.4472, 0.4286, 0.8385], ["N", 0.7578, 0.7894, 0.8302], ["Sr", 0.7426, 0.7429, 0.2338], ["Hf", 0.7561, 0.4133, 0.7207], ["Hf", 0.1321, 0.3191, 0.9771], ["O", 0.6551, 0.4266, 0.2681], ["Hf", 0.3681, 0.8798, 0.6513], ["Hf", 0.3444, 0.9773, 0.9401], ["O", 0.2117, 0.992, 0.6051], ["Hf", 0.688, 0.4726, 0.9831], ["O", 0.3366, 0.9507, 0.3216], ["O", 0.5045, 0.227, 0.4771], ["Hf", 0.5169, 0.8483, 0.4104], ["Sr", 0.1803, 0.3859, 0.3167], ["O", 0.0943, 0.8968, 0.4416], ["N", 0.5234, 0.4099, 0.0207], ["O", 0.1128, 0.4648, 0.0713], ["O", 0.6728, 0.7792, 0.4693], ["Hf", 0.4595, 0.1542, 0.6391], ["Hf", 0.9358, 0.2984, 0.5047], ["O", 0.3905, 0.7816, 0.5002], ["O", 0.2232, 0.2258, 0.1036], ["Hf", 0.8248, 0.2099, 0.0055], ["O", 0.8736, 0.4516, 0.5892], ["Hf", 0.1972, 0.6968, 0.8028], ["Hf", 0.9041, 0.6702, 0.8355], ["O", 0.9903, 0.7409, 0.5306], ["Hf", 0.1044, 0.068, 0.0832], ["Hf", 0.2669, 0.5427, 0.032], ["Hf", 0.3384, 0.824, 0.1853], ["O", 0.7263, 0.3075, 0.8691], ["O", 0.0867, 0.066, 0.2527], ["O", 0.0039, 0.2031, 0.9977], ["O", 0.505, 0.7287, 0.2782], ["Hf", 0.5026, 0.5434, 0.2067], ["O", 0.6016, 0.518, 0.8157], ["O", 0.4732, 0.4975, 0.3835], ["Hf", 0.8192, 0.3262, 0.2511], ["O", 0.3456, 0.5934, 0.8731], ["N", 0.0976, 0.5607, 0.7307], ["O", 0.653, 0.1643, 0.0451], ["O", 0.1473, 0.6826, 0.9788], ["Hf", 0.83, 0.0829, 0.7042], ["O", 0.3482, 0.4411, 0.1779], ["O", 0.0958, 0.3893, 0.5483], ["O", 0.2193, 0.7739, 0.6482], ["O", 0.7241, 0.912, 0.1177], ["O", 0.9075, 0.743, 0.0036], ["O", 0.337, 0.8338, 0.8324], ["O", 0.841, 0.6555, 0.6593], ["Sr", 0.5431, 0.7403, 0.9032], ["O", 0.9551, 0.7626, 0.2399], ["O", 0.847, 0.9232, 0.6212], ["O", 0.3594, 0.4544, 0.6779], ["O", 0.4405, 0.1243, 0.9857], ["O", 0.1874, 0.7453, 0.2288]]}, "run_times": ["r²SCAN and HSE06 on the channel's crystal in our DFT code (8 atoms): 8 s on 16 vCPUs (Intel Xeon).", "melt, quench and vibrations of the glass with PET-MAD, 6 runs (101 atoms): 3,575 to 3,692 s each on 4 vCPUs (AMD EPYC).", "r²SCAN relaxation of the glass in our DFT code, 6 runs (101 atoms): 196 to 659 s each on 16 vCPUs (AMD EPYC, Intel Xeon).", "levels of the glass in our DFT code, once with HSE06 and twice with dielectric-dependent PBE0, 6 runs (101 atoms): 480 to 1,556 s each on 16 vCPUs (AMD EPYC, Intel Xeon).", "melt and quench of the insulator on the channel with PET-MAD, 10 runs (275 atoms): 1,076 to 1,880 s each on 16 vCPUs (AMD EPYC).", "r²SCAN relaxation of the stack in our DFT code, 10 runs (371 atoms): 205 to 982 s each on 16 vCPUs (AMD EPYC, Intel Xeon)."]}